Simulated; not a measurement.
{"formula": "La6Co2Rh", "space_group": "P-31m", "property": "orbital make-up of the electronic states", "method": {"name": "r²SCAN+rVV10, with Löwdin's projections of the states", "program": "our DFT code", "known_error": "In our tests on 61 crystals, our DFT code and VASP agreed within 0.05 eV on a centre and 1 point on a share nine times in ten, but another choice of orbitals often changes a share by 10 to 60% of itself, and typically moves a centre by 0.1 eV, or by 0.3 for an early metal's d and 0.7 for a metal's p."}, "notes": ["Our DFT code projects the states on free atoms' orbitals, made orthogonal by Löwdin's method, and our own script averages over energy, so counts and shares are approximate.", "A shell's centre is the mean energy of the middle 80% of its filled states, over all its element's atoms, and its marks are the means around their 10% and 90% points. Its count includes its share of the bonds, so a formally empty shell has one too.", "Energies are from the Fermi level, and states are counted down to −12 eV, or −17 for La 5d. A shell may have gaps between its marks, so its centre is a mean and needn't be a level. Weight in a distant band can pull a mark far out, and the centre too.", "Densities of states are of both spins, and are converged to about 5%, except beside narrow peaks and in dips. Those at the Fermi level are averaged over about 0.1 eV, so beside a steep edge they take in its tail.", "The rest of the states lies in shells that aren't named, such as most elements' outer s, or in no orbital, as between the atoms. Most metals' empty p shells aren't projected on, so their neighbours' counts and shares take in part of that weight.", "The d shell of La is wide enough to take in part of the neighbours' states, so its weight in the filled states and at the Fermi level can be too high.", "The f shell of La is empty in the free atom, so its count is mixed in from other states, and its weight in the filled states and at the Fermi level depends much on the projection.", "The remaining notes are on the crystal's structure and ground state.", "r²SCAN puts the magnetic metals Cr, Fe and Co too low in energy beside many of their compounds, so one that has been made can seem unstable, most of all where that element is among its competing phases."], "values": {"filled_shells": {"La 5d": {"electrons_per_atom": 2.2, "centre_eV": -1.67, "lower_mark_eV": -3.0, "upper_mark_eV": -0.3}, "La 4f": {"electrons_per_atom": 0.2, "centre_eV": -1.63, "lower_mark_eV": -3.0, "upper_mark_eV": -0.3}, "Co 3d": {"electrons_per_atom": 8.0, "centre_eV": -1.66, "lower_mark_eV": -2.1, "upper_mark_eV": -1.3}, "Rh 4d": {"electrons_per_atom": 8.3, "centre_eV": -2.92, "lower_mark_eV": -3.3, "upper_mark_eV": -2.1}}, "states_at_the_fermi_level_per_eV_per_atom": 1.02, "mean_states_per_eV_per_atom_in_ranges_from_the_fermi_level": {"−1.5 to 0 eV": 1.03, "−0.3 to 0 eV": 0.87, "0 to 0.3 eV": 1.0, "0 to 1.5 eV": 1.55}, "shares_at_the_fermi_level_percent": {"La 5d": 70, "Co 3d": 6, "La 4f": 6, "Rh 4d": 1, "the rest": 18}, "states_at_the_fermi_level_per_eV_per_atom_of_its_element": {"La 5d": 1.07, "La 4f": 0.085, "Co 3d": 0.28, "Rh 4d": 0.11}}, "structure": {"cell": {"a": 7.055, "c": 6.531}, "sites": [["La", "6k", 0.3434, 0, 0.2271], ["Co", "2c", "1/3", "2/3", 0], ["Rh", "1a", 0, 0, 0]], "relaxed_in": "r²SCAN+rVV10", "starting_structure": "a calculated one from the Alexandria database"}, "ground_state": {"method": "r²SCAN+rVV10", "program": "our DFT code", "energy_above_hull_meV_per_atom": 117, "magnetic_order": "none"}, "notes_on_the_results": {"notes": ["Within 1.5 eV of the Fermi level the density of states, per eV and atom and averaged over about 0.1 eV, is highest (3.76) at −1.45 eV. It stays above half of that from −2.08 to −1.32 eV, which reaches beyond those 1.5 eV. Within 1.5 eV of the Fermi level it is lowest (0.33) at −0.60 eV."]}, "run_times": {"this_property": ["Our DFT code, r²SCAN+rVV10 single point with density of states (9 atoms, 6×6×6 k-mesh, 1,210-point k-mesh for the density of states): 29 s on 16 vCPUs (AMD EPYC)."]}}